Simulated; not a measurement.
{"formula": "Pb2YNpO6", "space_group": "P2_1/c", "property": "relaxed structure and formation energy", "method": {"name": "r²SCAN+U (U = 1 eV on Np)", "program": "dft", "known_error": "On 18 oxides and halides of Np and Pu in our tests, each left out of the fit of its elements' energies, it missed measured formation enthalpies by 0.04 eV per atom on average, but, partly against estimated enthalpies, it put some halides 0.05 to 0.27 too low."}, "notes": ["A learned potential took the relaxation's first steps, and DFT finished it. No distortion of lower symmetry was looked for, except any that an order of spins or orbitals brings, so the crystal may be unstable against one.", "The values with spin–orbit coupling rest on a further run, with no atom moved and the spins started along c. All the others leave it out. Without spin–orbit coupling, the formation energy of a compound of Pb or Bi is probably too low.", "The hull is built from a list of measured and predicted phases of these elements, in the same method. Most of those were relaxed by a learned potential and then loosely by DFT, which in a few left the potential's cell as it was.", "The energies of the metals with a U, and of O₂, F₂ and Cl₂, each have a shift that is fitted to measured formation enthalpies.", "A label such as O1 counts that element's sites, in the structure's order.", "The formation energy is relative to fcc Pb, hcp Y (ferromagnetic in r²SCAN, unlike the real metal; the moments lower that metal by about 40 meV per Y atom), Np's fitted energy and O₂'s fitted energy.", "Our list of phases has no other structure of this formula, so none was compared.", "The moments on neptunium are the spins alone, without the orbital moment, which opposes the spin and is usually as large or larger. The real moments on neptunium, and their order, may be quite different, or they may vanish.", "Neptunium has no stable isotope, so this crystal is radioactive.", "Its gap is called direct or indirect in the zone of the magnetic cell, which is twice as large as the crystal's primitive cell and folds its bands.", "The formation energy isn't corrected for spin–orbit coupling.", "In our tests on NpO₂ and PuO₂, the gap in r²SCAN+U was 0.9 to 1.4 eV too narrow (against the measured gaps in McCleskey et al., J. Appl. Phys. 113, 013515, 2013).", "With spin–orbit coupling a gap in r²SCAN+U is usually too narrow, so it needn't be nearer the real one than the gap without.", "r²SCAN+U can choose the wrong magnetic order, or give one to a crystal that really has none."], "caution": "Some of these results are doubtful; see the notes after them.", "structure": {"cell": {"a": 5.926, "b": 6.082, "c": 10.672, "beta": 124.61}, "sites": [["Pb", "4e", 0.2492, 0.0467, 0.7274], ["Y", "2a", 0, 0, 0], ["Np", "2d", 0.5, 0, 0.5], ["O", "4e", 0.1621, 0.1771, 0.4816], ["O", "4e", 0.279, 0.721, 0.4649], ["O", "4e", 0.3371, 0.035, 0.2506]], "relaxed_in": "r²SCAN+U (U = 1 eV on Np)", "before_relaxation": {"source": "a calculated one from the Alexandria database", "space_group": "P2_1/c", "cell": {"a": 6, "b": 6.126, "c": 10.494, "beta": 124.81}, "sites": [["Pb", "4e", 0.2447, 0.0314, 0.7491], ["Y", "2a", 0, 0, 0], ["Np", "2d", 0.5, 0, 0.5], ["O", "4e", 0.1624, 0.1921, 0.4549], ["O", "4e", 0.2621, 0.7094, 0.4517], ["O", "4e", 0.3514, 0.0264, 0.2569]]}}, "values": {"formation_energy_eV_per_atom": -2.624, "energy_above_hull_meV_per_atom": 80, "band_gap_eV": 1.97, "gap_is_direct": false, "least_direct_gap_eV": 2.03, "density_g_per_cm3": 8.77, "volume_Å3_per_atom": 15.83, "magnetic_order": "antiferromagnetic", "kind_of_order_is_decided_in_this_method": true, "net_moment_μB_per_formula_unit": 0.0, "band_gap_with_spin_orbit_eV": 1.79, "dimensions_of_bonding": 3, "is_polar": false, "nearest_neighbours_Å": {"Np–O": 2.04, "Y–O": 2.24, "Pb–O": 2.38}, "neighbours": {"Pb": "6 O (4 at 2.38 to 2.58 and 2 at 2.93 to 2.95 Å) [1 more O at 3.05 Å]", "Y": "6 O (2 at 2.24, 2 at 2.26 and 2 at 2.32 Å) [YO₆ octahedron, angles 83 to 97°]", "Np": "6 O (2 at 2.04, 2 at 2.18 and 2 at 2.27 Å) [NpO₆ octahedron, uneven bonds, angles 85 to 95°]", "O1": "1 Np at 2.18 Å, 1 Y at 2.24 Å and 2 Pb at 2.50 and 2.57 Å", "O2": "1 Np at 2.04 Å, 1 Y at 2.32 Å and 2 Pb at 2.93 and 2.95 Å", "O3": "1 Y at 2.26 Å, 1 Np at 2.27 Å and 2 Pb at 2.38 and 2.58 Å"}, "shortest_distances_of_other_pairs_Å": {"Pb–Y": 3.41, "Pb–Np": 3.5}, "lowest_mixture_of_other_formulas": [{"formula": "YNpO4", "space_group": "R-3m", "share_of_atoms": 0.6, "formation_energy_eV_per_atom": -3.625, "structure_is_from": "Alexandria"}, {"formula": "PbO", "space_group": "P4/nmm", "share_of_atoms": 0.4, "formation_energy_eV_per_atom": -1.322, "structure_is_from": "the Materials Project"}], "energy_above_that_mixture_meV_per_atom": 80}, "notes_on_the_results": {"notes": ["The lowest orders that were compared lie within 1 meV per magnetic atom of each other, so in this method the crystal would order only below about 10 K, if at all, unless other pairs of spins couple more strongly.", "Through its 6 O, Pb shares a face with 1 Y, edges with 1 Pb and 2 Np, and corners with 4 Pb (Pb–O–Pb 98 to 111°), 3 Y and 2 Np. Through its 6 O, Y shares faces with 2 Pb, and corners with 6 Pb and 6 Np. Through its 6 O, Np shares edges with 4 Pb, and corners with 4 Pb and 6 Y.", "Occupations of the f shells' natural orbitals, out of 1 for each spin, with U = 1 eV on Np: Np, majority 0.99 × 2, 0.38, 0.24, 0.17, 0.10, 0.08 and minority 0.23, 0.17, 0.14, 0.08 × 2, 0.04, 0.01. These 5f orbitals are found without spin–orbit coupling, which would mix them, so the real states are combinations of them.", "The electrons with a U may settle in several states, and this is the lowest that a search found in this cell.", "Its band edges weren't searched for again with spin–orbit coupling, so its gap with that may be too wide."]}, "run_times": {"relaxation_and_ground_state": ["The learned potential PET-OMat, first guess at the structure, which DFT may not use (20 atoms): 10 s on 4 vCPUs (AMD EPYC).", "r²SCAN+U single point, 6 runs (20 atoms): from 6 s (24 k-points, light settings) to 64 s (36 k-points, spin-polarised) on 4 vCPUs (AMD EPYC), summing to 3.0 min.", "r²SCAN+U single point, 12 runs (spin-polarised): from 14 s to 2.2 min (both of those: 40 atoms, 12 k-points, light settings) on 16 vCPUs, summing to 10 min.", "r²SCAN+U search for the lowest filling of the orbitals (20 atoms, 8 k-points, spin-polarised, light settings): 20 s on 4 vCPUs (AMD EPYC).", "r²SCAN+U search for the lowest filling of the orbitals (40 atoms, 9 k-points, spin-polarised, light settings): 29 s on 16 vCPUs (Intel Xeon).", "r²SCAN+U relaxation (20 atoms, 36 k-points, spin-polarised, 16 steps): 5.3 min on 16 vCPUs (Intel Xeon).", "r²SCAN+U single point with band energies, 4 runs (40 atoms, spin-polarised): from 27 s (12 k-points, bands at 14 k-points) to 2.1 min (60 k-points, bands at 56 k-points) on 16 vCPUs, summing to 5.3 min.", "r²SCAN+U+SOC single point with band energies (40 atoms, 12 k-points, bands at 14 k-points): 14 min on 16 vCPUs (Intel Xeon).", "Together these used 9.6 vCPU-hours."]}}